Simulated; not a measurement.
{"formula": "BiPdPtO6", "space_group": "P-31c", "property": "Bader charges", "method": {"name": "r²SCAN, with Bader's analysis of the density", "program": "our DFT code", "known_error": "In our tests on over 100 crystals, our DFT code's and VASP's mean charges of an element differed by 0.01 e in the median, and by about 0.3 e at most, in perchlorates, where our DFT code's match a calculation with all the electrons."}, "notes": ["A Bader charge is not an oxidation state: in a salt it's usually smaller, and in an alloy it also counts how the atoms share the space.", "Our own script averages the atoms' charges, and gives any maximum of the density on a bond between two like atoms of a non-metal or metalloid to those atoms.", "Electrons between the atoms, as in an electride, count as an atom's unless the density has a maximum there.", "The values leave out spin–orbit coupling."], "values": {"mean_charges_e": {"Bi": 2.22, "Pd": 1.54, "Pt": 1.74, "O": -0.92}, "mean_basin_volumes_Å3": {"Bi": 16.4, "Pd": 10.8, "Pt": 12.1, "O": 12.1}}, "structure": {"cell": {"a": 5.231, "c": 9.441}, "sites": [["Bi", "2b", 0, 0, 0], ["Pd", "2c", "1/3", "2/3", 0.25], ["Pt", "2d", "2/3", "1/3", 0.25], ["O", "12i", 0.0004, 0.3632, 0.6354]], "relaxed_in": "r²SCAN", "starting_structure": "a calculated one from the Alexandria database"}, "ground_state": {"method": "r²SCAN", "program": "our DFT code", "energy_above_hull_meV_per_atom": 39, "magnetic_order": "none"}, "notes_on_the_results": {"notes": ["The remaining notes are on the crystal's structure and ground state.", "Spin–orbit coupling takes the ground state's density of states at the Fermi level from 0.23 to 0.27 per eV per atom."]}, "run_times": {"this_property": ["Our DFT code, r²SCAN single point with Bader charges (18 atoms, 600 k-points): 14 s on 16 vCPUs (AMD EPYC)."]}}